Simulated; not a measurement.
{"formula": "AgBS2", "space_group": "R3c", "property": "band gap under pressure", "method": {"name": "r²SCAN, from cells of slightly less and more volume with the shape and atoms relaxed, at 0 K", "program": "dft", "known_error": "In our tests of r²SCAN on nine mostly stiff crystals without moments, the gap's dE/d ln V was on average 1.0 eV from the measured one and its dE/dP 7 meV per GPa, though a soft crystal's error per GPa can be many times that."}, "notes": ["The remaining notes are on the crystal's structure and ground state.", "r²SCAN puts Cu's and Ag's filled d levels too high, so such a compound's gap is typically 0.6 to 1.1 eV too narrow, and can close."], "caution": "Some of these results are doubtful; see the notes after them.", "structure": {"cell": {"a": 15.517, "c": 7.322}, "sites": [["Ag", "18b", 0.0131, 0.4686, 0], ["B", "18b", 0.021, 0.1208, 0.6265], ["S", "18b", 0.0429, 0.2461, 0.6417], ["S", "18b", 0.131, 0.0229, 0.1217]], "relaxed_in": "r²SCAN", "starting_structure": "a guess, made by putting other elements into another crystal's structure, and relaxing or resizing it with learned potentials"}, "values": {"gap_slope_with_pressure_meV_per_GPa": 25.5, "gap_slope_with_log_volume_eV": -0.69, "least_direct_gap_slope_with_log_volume_eV": 0.01, "hydrostatic_bulk_modulus_GPa": 27.1}, "ground_state": {"method": "r²SCAN", "program": "dft", "energy_above_hull_meV_per_atom": 0, "band_gap_eV": 2.32, "magnetic_order": "none"}, "notes_on_the_results": {"notes": ["With 2% less and more volume (steps of 0.02 in ln V), and the shape and atoms relaxed, the pressure changes by +0.56 and −0.53 GPa, which is a bulk modulus of 27.1 GPa. Each 1% of volume changes a by 0.01% and c by 0.98%.", "The r²SCAN gap changes by +17 meV when squeezed and by −10 meV when stretched, so dE/d ln V is −0.69 eV and dE/dP is 25.5 meV per GPa. The two sides differ, so that slope is rough.", "The least direct gap changes by +3 meV when squeezed and by +3 meV when stretched, so its dE/d ln V is 0.01 eV and its dE/dP is −0.3 meV per GPa. The two sides differ, so that slope is rough.", "A slope of under 1 eV in the volume is within the method's error, so even its sign is unsure.", "The remaining notes are on the crystal's structure and ground state.", "Only estimates put some other structures of this formula higher, so one may still be lower. They rest partly on stored DFT results in the DFT code's r²SCAN+rVV10, shifted by a fit to the scale of the DFT code's r²SCAN, and partly on a structure that a learned potential relaxed, and DFT didn't."]}, "run_times": {"this_property": ["r²SCAN relaxation in a fixed cell, 7 runs (24 atoms, 80 k-points): from 13 s (1 step) to 35 s (5 steps) on 16 vCPUs (AMD EPYC), summing to 2.6 min.", "r²SCAN single point with band energies, 3 runs (24 atoms, bands at 29 k-points): from 14 s (3×3×3 k-mesh) to 16 s (28 k-points) on 16 vCPUs (AMD EPYC), summing to 46 s.", "Together these used 54 vCPU-minutes."]}}